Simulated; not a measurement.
{"formula": "SrCaNiWO6", "space_group": "Pc", "property": "orbital make-up of the electronic states", "method": {"name": "r²SCAN+U (U = 2.4 eV on Ni and 3 eV on W), with Löwdin's projections of the states", "program": "our DFT code", "known_error": "In our tests on eleven compounds of Cr to Ni, VASP's U, which acts on other orbitals than our DFT code's, gave the d states 1 to 9 points more of the valence edge, in one made the lowest empty state another band's, and moved the d states' centre up by up to 0.4 eV and the anion's p down by up to 0.6 in the five where those were compared, while another choice of orbitals often changes a share by 10 to 60% of itself."}, "notes": ["Our DFT code projects the states on free atoms' orbitals, made orthogonal by Löwdin's method, and our own script averages over energy, so counts and shares are approximate.", "A shell's centre is the mean energy of the middle 80% of its filled states, over all its element's atoms, and its marks are the means around their 10% and 90% points. Its count includes its share of the bonds, so a formally empty shell has one too.", "What a shell has below the lowest energy that is counted, as in the 2s bands of N, O and F, is left out, so its count can be short.", "Energies are from the valence-band top, and states are counted down to −12 eV. A shell may have gaps between its marks, so its centre is a mean and needn't be a level. Weight in a distant band can pull a mark far out, and the centre too.", "The U lowers the filled states of the shell that it acts on and raises the empty ones, so these figures depend on its size.", "The shares of the highest filled and the lowest empty state are means over any states that are degenerate with them. Those within 0.3 eV can differ, since a flatter band nearby can outweigh that state.", "The rest of the states lies in shells that aren't named, such as most elements' outer s, or in no orbital, as between the atoms. Most metals' empty p shells aren't projected on, so their neighbours' counts and shares take in part of that weight.", "The empty d shells of Sr and Ca are projected on for the shares, and not for the counts.", "The d shells of Sr and Ca are wide enough to take in part of the neighbours' states, so their weight in the filled states can be too high.", "These states are calculated without spin–orbit coupling, which would split W 5d.", "The remaining notes are on the crystal's structure and ground state.", "In our tests on oxides of divalent Mn or Ni, the gap in r²SCAN with a U was mostly too narrow, by up to 1.8 eV.", "With spin–orbit coupling a gap in r²SCAN+U is usually too narrow, so it needn't be nearer the real one than the gap without.", "r²SCAN+U can choose the wrong magnetic order, or give one to a crystal that really has none."], "caution": "The crystal's structure or ground state is in some doubt; see the notes after the results.", "values": {"filled_shells": {"Ni 3d": {"electrons_per_atom": 8.2, "centre_eV": -2.37, "lower_mark_eV": -4.9, "upper_mark_eV": -0.4}, "W 5d": {"electrons_per_atom": 3.0, "centre_eV": -4.34, "lower_mark_eV": -5.5, "upper_mark_eV": -2.6}, "O 2p": {"electrons_per_atom": 5.1, "centre_eV": -2.36, "lower_mark_eV": -4.9, "upper_mark_eV": -0.5}}, "shares_within_0.3_eV_of_the_valence_band_top_percent": {"O 2p": 72, "Ni 3d": 23, "W 5d": 1, "Ca 3d": 1, "Sr 4d": 1, "the rest": 3}, "shares_within_0.3_eV_of_the_conduction_band_bottom_percent": {"W 5d": 58, "O 2p": 23, "Ni 3d": 9, "Ca 3d": 3, "Sr 4d": 2, "the rest": 5}, "shares_of_the_highest_filled_state_percent": {"O 2p": 69, "Ni 3d": 27, "Ca 3d": 1, "Sr 4d": 1, "W 5d": 1, "the rest": 2}, "shares_of_the_lowest_empty_state_percent": {"W 5d": 52, "O 2p": 21, "Ni 3d": 17, "Ca 3d": 2, "Sr 4d": 2, "the rest": 5}}, "structure": {"cell": {"a": 5.502, "b": 5.567, "c": 9.533, "beta": 125.19}, "sites": [["Sr", "2a", 0, 0.2231, 0], ["Ca", "2a", 0.4825, 0.2964, 0.497], ["Ni", "2a", 0.2444, 0.2474, 0.7492], ["W", "2a", 0.7458, 0.2488, 0.2504], ["O", "2a", 0.0674, 0.0519, 0.2906], ["O", "2a", 0.4443, 0.462, 0.2193], ["O", "2a", 0.5091, 0.0318, 0.7074], ["O", "2a", 0.5632, 0.2711, 0.009], ["O", "2a", 0.9023, 0.2364, 0.49], ["O", "2a", 0.9916, 0.4806, 0.7847]], "relaxed_in": "r²SCAN+U (U = 2.4 eV on Ni and 3 eV on W)", "starting_structure": "a calculated one from the Alexandria database"}, "ground_state": {"method": "r²SCAN+U", "program": "our DFT code", "energy_above_hull_meV_per_atom": 12, "magnetic_order": "antiferromagnetic"}, "notes_on_the_results": {"notes": ["The remaining notes are on the crystal's structure and ground state.", "The ground state's band edges weren't searched for again with spin–orbit coupling, so its gap with that may be too wide."]}, "run_times": {"this_property": ["Our DFT code, r²SCAN+U single point with density of states, 2 runs (40 atoms, 45 k-points, 490-point k-mesh for the density of states, spin-polarised): 6.3 to 7.1 min each on 16 vCPUs (AMD EPYC).", "Of these, the runs added for the analysis of the shells (methods run: r²SCAN+U) used 1.7 vCPU-hours.", "Of these, the runs added for the analysis of the band edges (methods run: r²SCAN+U) used 1.9 vCPU-hours.", "A calculation may also rest on runs that weren't added for it."]}}